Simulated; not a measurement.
{"formula": "Ir8Cu", "space_group": "I4/mmm", "property": "optical response and colour of a metal", "method": {"name": "r²SCAN", "program": "dft", "known_error": "In our tests on 21 metals, its reflectance near 633 nm missed the measured one by 4 percentage points in the median, but by 19 to 28 in copper, TiN and AuAl₂, and in an earlier test by 38 in VN."}, "notes": ["The spectrum is that of independent particles, without local fields or spin–orbit coupling. The free electrons' damping isn't calculated, but taken as 0.1 eV. The transitions between bands are smeared by 0.1 eV, and their lifetimes, which would smooth peaks and dips, are left out.", "A reflectance is a flat surface's at normal incidence, and the colour is that of its mirror reflection in daylight. They and ε are means over polarisations. The film is free-standing and has that mean ε, and the sunlight is AM1.5G. The sphere is far smaller than the wavelength, and a value for a range is a mean over photon energy.", "The lowest plasmon is taken as the first energy at which ε₁ rises through zero with an ε₂ under 2, or under 5 if that zero is sharp."], "values": {"unscreened_plasma_energy_of_free_electrons_eV": 4.81, "least_unscreened_plasma_energy_over_polarisations_eV": 4.69, "polarisation_of_plasmon_and_onset": "none, as they are those of the mean ε", "lowest_plasmon_eV": null, "interband_onset_eV": null, "reflectance_percent": {"450 nm": 73, "550 nm": 75, "633 nm": 76, "650 nm": 76}, "permittivity_at_633_nm": {"ε1": -25, "ε2": 39}, "interband_ε2": {"0.5 eV": 332, "0.75 eV": 161, "1 eV": 78, "1.25 eV": 59, "1.5 eV": 53, "2 eV": 38, "3 eV": 18, "5 eV": 7.1}, "plasmonic_quality_−ε1/ε2_at_633_nm": 0.64, "colour_CIELAB": {"L*": 89, "a*": 0, "b*": 1, "C*": 1}, "sunlight_absorbed_by_an_opaque_piece_percent": 22, "daylight_through_a_10_nm_film_percent": 10, "width_of_hyperbolic_range_eV": 0.0, "absorption_of_a_small_sphere_in_water_um2_per_um3": {"400 to 700 nm": 7.4, "700 to 1350 nm": 1.9}, "mean_interband_ε2_from_800_to_2500_nm": 116}, "structure": {"cell": {"a": 8.116, "c": 3.832}, "sites": [["Ir", "8h", 0.3305, 0.3305, 0], ["Ir", "8i", 0.3332, 0, 0], ["Cu", "2a", 0, 0, 0]], "relaxed_in": "r²SCAN", "starting_structure": "a calculated one from the Alexandria database"}, "ground_state": {"method": "r²SCAN", "program": "dft", "energy_above_hull_meV_per_atom": 78, "magnetic_order": "none"}, "notes_on_the_results": {"notes": ["The free electrons' plasma energy is 4.81 eV (4.7 across c and 5.0 along c). The mean ε₁ first rises through zero at 7.85 eV, but with an ε₂ of 3.4 that is too damped to count as a plasmon. With such a loss a zero counts only if its width is under a fifth of its energy, and this one's width is 3.45 eV. The mean ε has no plasmon up to 24 eV.", "The mean ε₂ of the transitions between bands is already over 1 at 0.3 eV, the lowest energy that is looked at, so no onset is given.", "At 633 nm, depending on the polarisation, it reflects 75% across c and 77% along c, a contrast of 2 points.", "The absorption of a small sphere of it in water has no strong, clear peak between 0.5 and 5 eV, but rises to 50 μm² per μm³ by 5 eV. The sphere's plasmon needs ε₁ near −3.5 and a small ε₂."]}, "run_times": {"this_property": ["r²SCAN single point with independent-particle optics (9 atoms, 648 k-points, 161 bands, k·p interpolation between the k-points): 3.6 min on 4 vCPUs (Intel Xeon)."]}}